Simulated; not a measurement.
{"formula": "BaPb2TeO6", "space_group": "P2_1/c", "property": "orbital make-up of the electronic states", "method": {"name": "r²SCAN, with Löwdin's projections of the states", "program": "our DFT code", "known_error": "In our tests on 61 crystals, our DFT code and VASP agreed within 0.05 eV on a centre and 1 point on a share nine times in ten, but another choice of orbitals often changes a share by 10 to 60% of itself, and typically moves a centre by 0.1 eV, or by 0.3 for an early metal's d and 0.7 for a metal's p."}, "notes": ["Our DFT code projects the states on free atoms' orbitals, made orthogonal by Löwdin's method, and our own script averages over energy, so counts and shares are approximate.", "A shell's centre is the mean energy of the middle 80% of its filled states, over all its element's atoms, and its marks are the means around their 10% and 90% points. Its count includes its share of the bonds, so a formally empty shell has one too.", "What a shell has below the lowest energy that is counted, as in the 2s bands of N, O and F, is left out, so its count can be short.", "Energies are from the valence-band top, and states are counted down to −12 eV, or −17 for Ba 5p, Pb 6s and Te 5s. A shell may have gaps between its marks, so its centre is a mean and needn't be a level. Weight in a distant band can pull a mark far out, and the centre too.", "The shares of the highest filled and the lowest empty state are means over any states that are degenerate with them. Those within 0.3 eV can differ, since a flatter band nearby can outweigh that state.", "The rest of the states lies in shells that aren't named, such as most elements' outer s, or in no orbital, as between the atoms. Most metals' empty p shells aren't projected on, so their neighbours' counts and shares take in part of that weight.", "The empty d shell of Ba is projected on for the shares, and not for the counts.", "The d shell of Ba is wide enough to take in part of the neighbours' states, so its weight in the filled states can be too high.", "These states are calculated without spin–orbit coupling, which would split Ba 5p, Pb 6p and Te 5p.", "The remaining notes are on the crystal's structure and ground state.", "The gap in r²SCAN is typically 20 to 30% too narrow, by our tests.", "With spin–orbit coupling a gap in r²SCAN is usually too narrow, so it needn't be nearer the real one than the gap without."], "structure": {"cell": {"a": 5.654, "b": 6.806, "c": 10.409, "beta": 123.19}, "sites": [["Ba", "2a", 0, 0, 0], ["Pb", "4e", 0.2074, 0.0597, 0.7186], ["Te", "2d", 0.5, 0, 0.5], ["O", "4e", 0.2055, 0.1507, 0.5009], ["O", "4e", 0.2373, 0.7174, 0.9185], ["O", "4e", 0.3597, 0.0881, 0.2932]], "relaxed_in": "r²SCAN", "starting_structure": "a calculated one from the Alexandria database"}, "values": {"filled_shells": {"Ba 5p": {"electrons_per_atom": 5.9, "centre_eV": -11.05, "lower_mark_eV": -11.3, "upper_mark_eV": -9.2}, "Pb 6s": {"electrons_per_atom": 1.8, "centre_eV": -5.63, "lower_mark_eV": -7.3, "upper_mark_eV": -0.4}, "Pb 6p": {"electrons_per_atom": 1.0, "centre_eV": -2.56, "lower_mark_eV": -5.3, "upper_mark_eV": -0.8}, "Te 5s": {"electrons_per_atom": 0.7, "centre_eV": -9.11, "lower_mark_eV": -10.9, "upper_mark_eV": -8.2}, "Te 5p": {"electrons_per_atom": 1.2, "centre_eV": -4.95, "lower_mark_eV": -5.7, "upper_mark_eV": -4.4}, "O 2p": {"electrons_per_atom": 5.1, "centre_eV": -2.21, "lower_mark_eV": -5.7, "upper_mark_eV": -0.5}}, "shares_within_0.3_eV_of_the_valence_band_top_percent": {"O 2p": 81, "Pb 6s": 12, "Pb 6p": 3, "Ba 5d": 1, "the rest": 3}, "shares_within_0.3_eV_of_the_conduction_band_bottom_percent": {"Pb 6p": 39, "O 2p": 18, "Ba 5d": 15, "Te 5s": 7, "Pb 6s": 1, "the rest": 18}, "shares_of_the_highest_filled_state_percent": {"O 2p": 78, "Pb 6s": 16, "Pb 6p": 4, "the rest": 2}, "shares_of_the_lowest_empty_state_percent": {"Pb 6p": 41, "Ba 5d": 21, "O 2p": 12, "Pb 6s": 3, "Te 5s": 2, "the rest": 22}}, "ground_state": {"method": "r²SCAN", "program": "our DFT code", "energy_above_hull_meV_per_atom": 30, "magnetic_order": "none"}, "notes_on_the_results": {"notes": ["The highest energy at which Ba 5p holds most of the states is −10.87 eV, and the next band begins 1.10 eV above that."]}, "run_times": {"this_property": ["Our DFT code, r²SCAN single point with density of states, 2 runs (20 atoms, 60 k-points, 560-point k-mesh for the density of states): 64 s to 1.7 min each on 16 vCPUs (Intel Xeon).", "Of these, the runs added for the analysis of the shells (methods run: r²SCAN) used 17 vCPU-minutes.", "Of these, the runs added for the analysis of the band edges (methods run: r²SCAN) used 27 vCPU-minutes.", "A calculation may also rest on runs that weren't added for it."]}}